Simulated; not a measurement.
{"formula": "BaSr(O2)2", "space_group": "C2/m", "property": "effective masses", "method": {"name": "r²SCAN without spin–orbit coupling or phonons, as the bare bands' conductivity masses, averaged over each edge's carriers at 300 K", "program": "The DFT code and BoltzTraP2 26.3.1"}, "notes": ["A carrier's mass is the harmonic mean over directions.", "The distance to the next band is the least at one k-point, among the states within 0.1 eV of the edge.", "Coordinates of k are in the reciprocal axes of the conventional cell.", "The remaining notes are on the crystal's structure and ground state.", "The gap in r²SCAN is typically 20 to 30% too narrow, by our tests."], "caution": "Some of these results are doubtful; see the notes after them.", "values": {"electron_mass_mₑ": 0.73, "electron_masses_by_direction_mₑ": {"at 7° from a": 0.3, "at 7° from the normal to the ab plane": 1.6, "along b": 6.7}, "electron_density_of_states_mass_mₑ": 2.6, "effective_density_of_conduction_states_at_300_K_per_cm3": 1.1e+20, "conduction_bottom_at": "zone-boundary point k = (0.5, 0.5, −0.5)", "distance_to_the_next_conduction_band_eV": 0.68, "hole_mass_mₑ": 3.1, "hole_masses_by_direction_mₑ": {"along a": 1.3, "along b": 5.7, "along c": 33}, "hole_density_of_states_mass_mₑ": 7.5, "effective_density_of_valence_states_at_300_K_per_cm3": 5.2e+20, "valence_top_at": "zone-boundary point k = (1, 0, 0)", "distance_to_the_next_valence_band_eV": 0.03}, "structure": {"cell": {"a": 6.691, "b": 5.196, "c": 5.375, "beta": 91.01}, "sites": [["Ba", "2a", 0, 0, 0], ["Sr", "2d", 0, 0.5, 0.5], ["O", "4i", 0.1111, 0, 0.4975], ["O", "4i", 0.3956, 0, 0.0436]], "relaxed_in": "r²SCAN", "starting_structure": "a calculated one from the Open Quantum Materials Database"}, "ground_state": {"method": "r²SCAN", "program": "dft", "energy_above_hull_meV_per_atom": 37, "magnetic_order": "none"}, "notes_on_the_results": {"notes": ["HSE06 puts the conduction bottom at zone-boundary point k = (1, 0, 0), so the electrons' masses may differ from these."], "on_the_method": {"known_error": "We have no test on bands as narrow as its holes', whose masses depend strongly on the functional, and whose real carriers often hop as small polarons, while in our tests the electrons' masses of 12 semiconductors were 8% off HSE06's."}}, "run_times": {"this_property": ["r²SCAN single point with band energies, 5 runs (6 atoms, 108 k-points): from 5 s (bands at 291 k-points) to 6 s (bands at 320 k-points) on 4 vCPUs (AMD EPYC), summing to 28 s.", "BoltzTraP2, band interpolation and Boltzmann transport (6 atoms, 5 bands, 688 irreducible k-points): 15 s on 4 vCPUs (AMD EPYC).", "Together these used 2.9 vCPU-minutes."]}}